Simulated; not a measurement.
{"material": "Sc₃FeC₄ on 4H-SiC(000-1)", "family": "contacts to silicon carbide", "design": {"semiconductor": "4H-SiC", "face": "(000-1)", "contact": "Sc3FeC4"}, "name": "Sc₃FeC₄ on 4H-SiC(000-1)", "semiconductor": "4H-SiC", "semiconductor_face": "(000-1)", "contact": "Sc3FeC4", "contact_structure": "relaxed from COD 4109720", "contact_space_group": "Immm", "spin": "parallel moments", "terminating_element": null, "segregated_element": null, "method": "Periodic cells of alternating semiconductor and contact, each with two interfaces and its own orientation of the contact, which takes the strain. The learned potential PET-MAD chose each cell's endings and arrangement. Our DFT code then relaxed all but the semiconductor's middle in r²SCAN (PAW, 480 eV). A barrier joins r²SCAN's Fermi level to the bulk's HSE06 band edges through the electrostatic potential in that middle, with spin–orbit coupling in the valence edge. It is the named face's, and the interface energy is the mean of that face's and the opposite one's. The interface energy is against the bulk semiconductor and the strained contact, whose strain energy is the learned potential's, at the chemical potentials given, which are in the middle of any range that is left free, and against the pure element for any added atoms. That with no reservoir has each cell at the potentials that favour it least, of those that the two crystals allow. A relaxation has settled once its forces are under 0.12 eV/Å and the next step promises under 0.03 eV, or once they are under 0.35 eV/Å and two steps have gained under 0.03 eV.", "check_against_measurements": {"summary": "This method failed its comparison with measurements on such contacts. Against 8 published barriers of cleanly laid or reacted contacts on bare 6H-SiC, it was 0.39 eV off (root mean square), and 0.18 eV too high on average. Seven more, on oxygen-covered 3C-SiC, were 0.71 eV too low. Over all 15, the difference between two contacts was 0.51 eV off, which is worse than the 0.41 eV of predicting none, and had the right sign in only 12 of 23 pairs that differ by 0.2 eV or more. Most compounds, and interface energies, are unchecked. The calculated gaps are 0.11 to 0.14 eV under the measured ones in Hara's thesis (Kyoto University). So these values are this method's, and aren't known to be a real contact's.", "properties": {}}, "notes": ["on this polar face the barrier is rough, as the potential's slope in the semiconductor's middle is followed in a straight line to the face", "every interface is clean and at 0 K; the search lets the outer 3 to 4 Å of each crystal mix, which for a reactive metal can take up most or all of the contact, as that may be only 11 Å thick", "the search is short and can miss the lowest arrangement, and the barriers have no image lowering or band bending", "the k-mesh is shifted to leave out the zone's centre, so states at a band's very edge aren't sampled; a negative barrier means that the Fermi level lies in the band, and its size is rough", "VASP supplied the band edges' small steps from the k-mesh to the true extrema, and the spin–orbit shift", "the learned potential has no spin; in r²SCAN the moments were set parallel and no other order was tried, though the real crystal may be antiferromagnetic or nonmagnetic", "the search could add or remove outer atoms, so the element that meets the contact needn't be the one that usually ends this face"], "electron_barrier_eV": 1.48, "hole_barrier_eV": 1.66, "hse06_band_gap_eV": 3.14, "interface_energy_J_per_m2": 1.64, "interface_energy_with_no_reservoir_J_per_m2": 2.26, "values_are": "means over the cells", "cells_without_a_result": 0, "barrier_standard_error_eV": 0.5, "barrier_standard_error_is": "from these cells' scatter", "chemical_potentials_against_the_elements_eV": {"Si": -0.36, "C": -0.36, "Sc": -0.52, "Fe": -1.56}, "cells": [{"contact_face": "(001)", "contact_strains_percent": [0.0, -1.9], "area_angstrom2": 73.7, "formula": "C128Fe10Sc39Si82", "electron_barrier_eV": 0.97, "hole_barrier_eV": 2.16, "interface_energy_J_per_m2": 1.57, "rough_electron_barrier_at_the_opposite_face_eV": 1.43, "k_mesh": [4, 4, 1], "largest_force_eV_per_angstrom": 0.111, "relaxation_settled": true, "thickest_mixed_layer_angstrom": 0.0, "contact_atoms": 96, "contact_atoms_over_3.6_angstrom_from_the_semiconductors": 66, "structure_from_the_learned_potential": {"lattice_angstrom": [[6.152, 5.327, 0.0], [-4.614, 7.991, 0.0], [-1.893, -2.342, 38.017]], "species": ["C", "C", "C", "C", "C", "C", "C", "C", "C", "C", "Sc", "Sc", "Sc", "Sc", "Sc", "Sc", "Sc", "Sc", "Sc", "Sc", "C", "C", "Si", "C", "C", "C", "C", "C", "Si", "Si", "Si", "Si", "Si", "Si", "Si", "Si", "Si", "C", "C", "C", "C", "C", "C", "C", "C", "C", "Si", "Si", "Si", "Si", "Si", "Si", "Si", "Si", "Si", "C", "C", "C", "C", "C", "C", "C", "C", "C", "Si", "Si", "Si", "Si", "Si", "Si", "Si", "Si", "Si", "C", "C", "C", "C", "C", "C", "C", "C", "C", "Si", "Si", "Si", "Si", "Si", "Si", "Si", "Si", "Si", "C", "C", "C", "C", "C", "C", "C", "C", "C", "Si", "Si", "Si", "Si", "Si", "Si", "Si", "Si", "Si", "C", "C", "C", "C", "C", "C", "C", "C", "C", "Si", "Si", "Si", "Si", "Si", "Si", "Si", "Si", "Si", "C", "C", "C", "C", "C", "C", "C", "C", "C", "Si", "Si", "Si", "Si", "Si", "Si", "Si", "Si", "Si", "C", "C", "C", "C", "C", "C", "C", "C", "C", "Si", "Si", "Si", "Si", "Si", "Si", "Si", "Si", "Si", "C", "C", "C", "C", "C", "C", "C", "C", "C", "Si", "Si", "Si", "Si", "Si", "Si", "Si", "Si", "Si", "C", "C", "C", "C", "C", "C", "C", "C", "C", "Sc", "Sc", "Sc", "Sc", "Sc", "Sc", "Sc", "Sc", "Sc", "C", "C", "C", "C", "C", "C", "C", "C", "C", "C", "Fe", "Fe", "Fe", "Fe", "Fe", "Sc", "Sc", "Sc", "Sc", "Sc", "C", "C", "C", "C", "C", "C", "C", "C", "C", "C", "Sc", "Sc", "Sc", "Sc", "Sc", "Sc", "Sc", "Sc", "Sc", "Sc", "C", "C", "C", "C", "C", "C", "C", "C", "C", "C", "Fe", "Fe", "Fe", "Fe", "Fe", "Sc", "Sc", "Sc", "Sc", "Sc"], "cartesian_positions_angstrom": [[3.116, 5.192, -15.472], [2.464, 9.421, -15.279], [0.347, 0.398, -15.235], [0.185, 1.814, -15.261], [-0.229, 4.651, -15.243], [-1.09, 10.29, -15.196], [2.204, 10.822, -15.209], [-0.932, 8.885, -15.217], [-0.542, 6.049, -15.215], [2.927, 6.53, -15.219], [4.442, 8.315, -14.675], [0.953, 7.705, -14.608], [1.669, 3.484, -14.522], [-2.475, 7.129, -14.389], [0.368, 12.078, -14.375], [2.325, 9.91, -12.978], [0.181, 1.284, -12.984], [-0.499, 5.255, -12.967], [-0.887, 9.358, -12.888], [2.99, 6.596, -12.788], [-1.562, 2.828, -12.501], [1.247, 7.931, -12.463], [3.082, 4.017, -12.357], [1.814, 2.678, -12.297], [0.921, 12.65, -12.23], [-2.518, 6.164, -12.22], [-1.883, 7.408, -12.21], [0.282, 11.304, -12.156], [-1.529, 2.723, -10.592], [1.479, 7.997, -10.578], [1.56, 2.632, -10.44], [1.459, 13.233, -10.409], [-1.572, 7.918, -10.385], [-2.973, 5.441, -10.375], [0.068, 10.712, -10.323], [0.025, 5.323, -10.32], [3.06, 5.278, -10.269], [3.06, 8.922, -9.92], [-0.029, 8.893, -9.861], [4.598, 6.249, -9.819], [-3.122, 8.835, -9.821], [0.013, 3.513, -9.787], [1.556, 6.256, -9.769], [1.593, 11.537, -9.676], [3.086, 3.506, -9.677], [-1.484, 6.227, -9.625], [3.07, 8.891, -7.95], [-0.008, 8.88, -7.904], [-3.093, 8.865, -7.891], [4.613, 6.235, -7.895], [-0.003, 3.542, -7.896], [1.545, 6.236, -7.872], [1.555, 11.55, -7.818], [3.073, 3.544, -7.818], [-1.524, 6.217, -7.794], [3.083, 7.126, -7.278], [1.534, 9.758, -7.271], [0.001, 1.772, -7.26], [-1.547, 9.748, -7.256], [1.527, 4.45, -7.255], [-1.545, 4.423, -7.259], [4.615, 4.456, -7.244], [0.015, 7.122, -7.238], [-3.071, 7.112, -7.213], [4.613, 4.449, -5.348], [0.001, 1.777, -5.358], [1.531, 4.445, -5.355], [1.537, 9.761, -5.361], [-3.074, 7.11, -5.333], [-1.54, 9.76, -5.353], [3.079, 7.114, -5.366], [-1.542, 4.43, -5.358], [0.009, 7.112, -5.345], [1.536, 11.541, -4.724], [-3.077, 8.884, -4.715], [3.073, 3.552, -4.729], [3.072, 8.881, -4.722], [-1.533, 6.213, -4.724], [0.0, 8.883, -4.719], [4.613, 6.223, -4.724], [-0.002, 3.551, -4.724], [1.544, 6.22, -4.725], [1.538, 11.543, -2.832], [-3.076, 8.879, -2.832], [3.076, 3.552, -2.832], [3.076, 8.879, -2.832], [-1.538, 6.215, -2.832], [0.0, 8.879, -2.832], [4.614, 6.215, -2.832], [0.0, 3.552, -2.832], [1.538, 6.215, -2.832], [-3.076, 5.327, -2.209], [-1.538, 7.991, -2.209], [0.0, 10.655, -2.209], [-1.538, 2.664, -2.209], [0.0, 5.327, -2.209], [1.538, 7.991, -2.209], [0.0, 0.0, -2.209], [1.538, 2.664, -2.209], [3.076, 5.327, -2.209], [-3.076, 5.327, -0.315], [-1.538, 7.991, -0.315], [0.0, 10.655, -0.315], [-1.538, 2.664, -0.315], [0.0, 5.327, -0.315], [1.538, 7.991, -0.315], [0.0, 0.0, -0.315], [1.538, 2.664, -0.315], [3.076, 5.327, -0.315], [1.538, 11.543, 0.315], [-3.076, 8.879, 0.315], [3.076, 3.552, 0.315], [3.076, 8.879, 0.315], [-1.538, 6.215, 0.315], [0.0, 8.879, 0.315], [4.614, 6.215, 0.315], [0.0, 3.552, 0.315], [1.538, 6.215, 0.315], [1.538, 11.543, 2.203], [-3.076, 8.879, 2.203], [3.076, 3.552, 2.203], [3.076, 8.879, 2.203], [-1.538, 6.215, 2.203], [0.0, 8.879, 2.203], [4.614, 6.215, 2.203], [0.0, 3.552, 2.203], [1.538, 6.215, 2.203], [4.614, 4.44, 2.826], [0.0, 1.776, 2.826], [1.538, 4.44, 2.826], [1.538, 9.767, 2.826], [-3.076, 7.103, 2.826], [-1.538, 9.767, 2.826], [3.076, 7.103, 2.826], [-1.538, 4.44, 2.826], [0.0, 7.103, 2.826], [4.611, 4.44, 4.714], [-0.0, 1.777, 4.721], [1.536, 4.441, 4.718], [1.538, 9.764, 4.713], [-3.071, 7.103, 4.717], [-1.536, 9.768, 4.716], [3.072, 7.1, 4.718], [-1.538, 4.438, 4.718], [0.002, 7.101, 4.717], [1.538, 11.541, 5.343], [-3.073, 8.88, 5.356], [3.072, 3.553, 5.354], [3.075, 8.876, 5.354], [-1.532, 6.211, 5.358], [0.001, 8.876, 5.353], [4.61, 6.216, 5.356], [-0.001, 3.554, 5.364], [1.536, 6.212, 5.364], [1.538, 11.54, 7.209], [3.072, 8.875, 7.228], [3.066, 3.559, 7.228], [0.0, 8.869, 7.229], [4.602, 6.212, 7.233], [-3.072, 8.876, 7.234], [-1.522, 6.206, 7.236], [0.0, 3.562, 7.243], [1.537, 6.208, 7.249], [-0.005, -0.001, 7.834], [-3.073, 5.325, 7.842], [-0.007, 10.651, 7.834], [-1.535, 2.665, 7.863], [-1.534, 7.979, 7.865], [1.541, 7.988, 7.868], [1.531, 2.662, 7.872], [3.07, 5.325, 7.889], [0.008, 5.325, 7.92], [1.533, 13.26, 9.693], [-3.043, 5.378, 9.709], [-0.016, 10.712, 9.694], [4.594, 8.002, 9.733], [-1.526, 7.917, 9.746], [1.521, 7.954, 9.751], [1.524, 2.719, 9.747], [3.06, 5.298, 9.798], [0.053, 5.354, 9.847], [1.536, 11.558, 10.359], [-3.072, 8.825, 10.378], [4.598, 6.187, 10.401], [3.078, 8.888, 10.41], [0.004, 8.864, 10.406], [-1.53, 6.202, 10.454], [3.071, 3.558, 10.446], [1.569, 6.242, 10.507], [-0.011, 3.56, 10.509], [-1.538, 9.732, 11.77], [1.547, 9.888, 11.766], [-0.015, 1.583, 11.782], [-1.598, 4.535, 12.052], [3.116, 7.057, 12.096], [-2.962, 7.206, 12.831], [4.51, 4.212, 12.84], [0.265, 7.47, 12.858], [1.264, 3.906, 12.919], [-0.178, 0.507, 13.725], [1.807, 10.865, 13.731], [2.721, 5.313, 13.81], [-1.137, 6.094, 13.854], [-1.42, 8.909, 13.775], [-1.599, 10.472, 13.786], [2.005, 9.372, 13.806], [-0.402, 2.013, 13.822], [-0.593, 4.787, 13.925], [2.163, 6.605, 13.936], [-0.545, 3.301, 15.281], [-1.307, 7.55, 15.258], [2.914, 3.834, 15.252], [2.139, 8.072, 15.263], [1.583, 12.35, 15.204], [0.787, 5.69, 15.431], [0.185, 9.911, 15.156], [4.194, 6.307, 15.238], [-2.6, 5.067, 15.253], [1.416, 1.466, 15.162], [-0.822, 4.717, 16.8], [-1.427, 8.984, 16.729], [2.647, 5.245, 16.763], [1.947, 9.51, 16.745], [-0.165, 0.458, 16.723], [-0.357, 1.869, 16.747], [-1.053, 6.137, 16.778], [-1.586, 10.391, 16.73], [2.415, 6.663, 16.793], [1.768, 10.925, 16.724], [1.115, 3.543, 17.527], [0.474, 7.838, 17.53], [4.507, 4.088, 17.512], [3.865, 8.353, 17.539], [-2.913, 7.294, 17.522], [-0.917, 5.432, 19.015], [-1.511, 9.687, 19.011], [2.499, 5.957, 19.009], [1.862, 10.222, 19.002], [-0.268, 1.161, 19.004], [1.008, 4.268, 19.796], [0.373, 8.527, 19.793], [4.427, 4.805, 19.764], [3.739, 9.06, 19.772], [-2.997, 8.009, 19.79], [0.58, 7.112, 19.786], [-0.009, 11.369, 19.769], [3.968, 7.637, 19.775], [-2.81, 6.58, 19.792], [1.214, 2.852, 19.768], [0.79, 5.704, 21.234], [0.17, 9.943, 21.31], [4.254, 6.238, 21.248], [-2.655, 5.138, 21.292], [1.425, 1.437, 21.32], [2.169, 8.113, 21.264], [1.578, 12.322, 21.273], [-0.639, 3.307, 21.221], [-1.231, 7.563, 21.278], [2.857, 3.838, 21.223]]}, "structure_relaxed_in_r2scan": {"lattice_angstrom": [[6.152, 5.327, 0.0], [-4.614, 7.991, 0.0], [-1.87, -2.334, 38.037]], "species": ["C", "C", "C", "C", "C", "C", "C", "C", "C", "C", "Sc", "Sc", "Sc", "Sc", "Sc", "Sc", "Sc", "Sc", "Sc", "Sc", "C", "C", "Si", "C", "C", "C", "C", "C", "Si", "Si", "Si", "Si", "Si", "Si", "Si", "Si", "Si", "C", "C", "C", "C", "C", "C", "C", "C", "C", "Si", "Si", "Si", "Si", "Si", "Si", "Si", "Si", "Si", "C", "C", "C", "C", "C", "C", "C", "C", "C", "Si", "Si", "Si", "Si", "Si", "Si", "Si", "Si", "Si", "C", "C", "C", "C", "C", "C", "C", "C", "C", "Si", "Si", "Si", "Si", "Si", "Si", "Si", "Si", "Si", "C", "C", "C", "C", "C", "C", "C", "C", "C", "Si", "Si", "Si", "Si", "Si", "Si", "Si", "Si", "Si", "C", "C", "C", "C", "C", "C", "C", "C", "C", "Si", "Si", "Si", "Si", "Si", "Si", "Si", "Si", "Si", "C", "C", "C", "C", "C", "C", "C", "C", "C", "Si", "Si", "Si", "Si", "Si", "Si", "Si", "Si", "Si", "C", "C", "C", "C", "C", "C", "C", "C", "C", "Si", "Si", "Si", "Si", "Si", "Si", "Si", "Si", "Si", "C", "C", "C", "C", "C", "C", "C", "C", "C", "Si", "Si", "Si", "Si", "Si", "Si", "Si", "Si", "Si", "C", "C", "C", "C", "C", "C", "C", "C", "C", "Sc", "Sc", "Sc", "Sc", "Sc", "Sc", "Sc", "Sc", "Sc", "C", "C", "C", "C", "C", "C", "C", "C", "C", "C", "Fe", "Fe", "Fe", "Fe", "Fe", "Sc", "Sc", "Sc", "Sc", "Sc", "C", "C", "C", "C", "C", "C", "C", "C", "C", "C", "Sc", "Sc", "Sc", "Sc", "Sc", "Sc", "Sc", "Sc", "Sc", "Sc", "C", "C", "C", "C", "C", "C", "C", "C", "C", "C", "Fe", "Fe", "Fe", "Fe", "Fe", "Sc", "Sc", "Sc", "Sc", "Sc"], "cartesian_positions_angstrom": [[3.11, 5.196, -15.415], [2.461, 9.426, -15.277], [0.354, 0.414, -15.236], [0.141, 1.831, -15.288], [-0.262, 4.636, -15.278], [-1.118, 10.31, -15.232], [2.194, 10.837, -15.227], [-0.902, 8.904, -15.228], [-0.543, 6.042, -15.239], [2.914, 6.558, -15.248], [4.407, 8.317, -14.664], [0.949, 7.69, -14.592], [1.621, 3.478, -14.529], [-2.445, 7.139, -14.42], [0.395, 12.079, -14.38], [2.266, 9.995, -13.021], [0.178, 1.271, -13.025], [-0.544, 5.158, -12.975], [-0.878, 9.395, -12.956], [2.996, 6.608, -12.767], [-1.566, 2.841, -12.479], [1.26, 7.956, -12.441], [3.054, 4.011, -12.371], [1.779, 2.696, -12.303], [0.938, 12.638, -12.239], [-2.5, 6.221, -12.242], [-1.856, 7.438, -12.204], [0.257, 11.291, -12.167], [-1.52, 2.731, -10.578], [1.482, 7.997, -10.564], [1.543, 2.636, -10.442], [1.455, 13.224, -10.409], [-1.57, 7.927, -10.361], [-2.969, 5.431, -10.344], [0.067, 10.702, -10.323], [0.021, 5.318, -10.392], [3.054, 5.286, -10.278], [3.066, 8.915, -9.894], [-0.025, 8.891, -9.838], [4.599, 6.241, -9.82], [-3.125, 8.837, -9.825], [0.015, 3.515, -9.77], [1.55, 6.248, -9.768], [1.59, 11.532, -9.674], [3.086, 3.505, -9.691], [-1.483, 6.23, -9.625], [3.071, 8.89, -7.938], [-0.007, 8.881, -7.897], [-3.097, 8.863, -7.894], [4.614, 6.236, -7.899], [-0.002, 3.54, -7.899], [1.543, 6.231, -7.882], [1.558, 11.545, -7.82], [3.071, 3.541, -7.832], [-1.52, 6.217, -7.804], [3.081, 7.121, -7.269], [1.536, 9.758, -7.255], [-0.0, 1.771, -7.25], [-1.55, 9.748, -7.252], [1.532, 4.446, -7.251], [-1.543, 4.425, -7.25], [4.614, 4.451, -7.247], [0.018, 7.12, -7.23], [-3.069, 7.11, -7.208], [4.613, 4.448, -5.353], [-0.0, 1.774, -5.357], [1.532, 4.444, -5.358], [1.538, 9.76, -5.356], [-3.076, 7.109, -5.334], [-1.542, 9.759, -5.353], [3.08, 7.111, -5.366], [-1.541, 4.429, -5.358], [0.009, 7.11, -5.344], [1.535, 11.541, -4.719], [-3.078, 8.883, -4.71], [3.074, 3.552, -4.726], [3.074, 8.879, -4.718], [-1.534, 6.212, -4.72], [-0.001, 8.882, -4.715], [4.613, 6.22, -4.718], [-0.001, 3.55, -4.72], [1.545, 6.218, -4.72], [1.538, 11.543, -2.832], [-3.076, 8.879, -2.832], [3.076, 3.552, -2.832], [3.076, 8.879, -2.832], [-1.538, 6.215, -2.832], [0.0, 8.879, -2.832], [4.614, 6.215, -2.832], [0.0, 3.552, -2.832], [1.538, 6.215, -2.832], [-3.076, 5.327, -2.209], [-1.538, 7.991, -2.209], [0.0, 10.655, -2.209], [-1.538, 2.664, -2.209], [0.0, 5.327, -2.209], [1.538, 7.991, -2.209], [0.0, 0.0, -2.209], [1.538, 2.664, -2.209], [3.076, 5.327, -2.209], [-3.076, 5.327, -0.315], [-1.538, 7.991, -0.315], [0.0, 10.655, -0.315], [-1.538, 2.664, -0.315], [0.0, 5.327, -0.315], [1.538, 7.991, -0.315], [0.0, 0.0, -0.315], [1.538, 2.664, -0.315], [3.076, 5.327, -0.315], [1.538, 11.543, 0.315], [-3.076, 8.879, 0.315], [3.076, 3.552, 0.315], [3.076, 8.879, 0.315], [-1.538, 6.215, 0.315], [0.0, 8.879, 0.315], [4.614, 6.215, 0.315], [0.0, 3.552, 0.315], [1.538, 6.215, 0.315], [1.538, 11.543, 2.203], [-3.076, 8.879, 2.203], [3.076, 3.552, 2.203], [3.076, 8.879, 2.203], [-1.538, 6.215, 2.203], [0.0, 8.879, 2.203], [4.614, 6.215, 2.203], [0.0, 3.552, 2.203], [1.538, 6.215, 2.203], [4.614, 4.44, 2.826], [0.0, 1.776, 2.826], [1.538, 4.44, 2.826], [1.538, 9.767, 2.826], [-3.076, 7.103, 2.826], [-1.538, 9.767, 2.826], [3.076, 7.103, 2.826], [-1.538, 4.44, 2.826], [0.0, 7.103, 2.826], [4.614, 4.442, 4.717], [0.0, 1.775, 4.724], [1.535, 4.441, 4.72], [1.537, 9.764, 4.715], [-3.072, 7.106, 4.72], [-1.535, 9.77, 4.719], [3.073, 7.103, 4.719], [-1.536, 4.44, 4.72], [0.003, 7.101, 4.719], [1.54, 11.542, 5.34], [-3.07, 8.882, 5.355], [3.073, 3.557, 5.35], [3.077, 8.879, 5.349], [-1.532, 6.215, 5.355], [0.001, 8.875, 5.348], [4.609, 6.217, 5.354], [-0.0, 3.553, 5.36], [1.538, 6.214, 5.361], [1.536, 11.542, 7.218], [3.076, 8.877, 7.232], [3.067, 3.564, 7.236], [0.001, 8.869, 7.233], [4.605, 6.216, 7.242], [-3.071, 8.879, 7.243], [-1.52, 6.21, 7.243], [0.001, 3.563, 7.25], [1.541, 6.211, 7.256], [-0.004, 0.004, 7.833], [-3.072, 5.326, 7.831], [-0.01, 10.649, 7.822], [-1.535, 2.67, 7.863], [-1.532, 7.984, 7.862], [1.545, 7.993, 7.865], [1.532, 2.667, 7.868], [3.074, 5.33, 7.887], [0.011, 5.326, 7.911], [1.539, 13.266, 9.706], [-3.044, 5.371, 9.706], [-0.017, 10.707, 9.693], [4.597, 8.009, 9.745], [-1.524, 7.925, 9.758], [1.525, 7.958, 9.761], [1.525, 2.721, 9.759], [3.064, 5.313, 9.812], [0.044, 5.359, 9.849], [1.533, 11.548, 10.317], [-3.068, 8.834, 10.367], [4.607, 6.206, 10.402], [3.078, 8.888, 10.423], [0.011, 8.865, 10.401], [-1.542, 6.202, 10.43], [3.076, 3.558, 10.418], [1.563, 6.244, 10.496], [-0.019, 3.558, 10.498], [-1.535, 9.761, 11.789], [1.546, 9.94, 11.77], [0.013, 1.581, 11.8], [-1.596, 4.586, 12.095], [3.138, 7.08, 12.15], [-2.931, 7.24, 12.998], [4.545, 4.219, 12.94], [0.27, 7.471, 12.929], [1.308, 3.921, 12.923], [-0.15, 0.502, 13.747], [1.811, 10.882, 13.735], [2.762, 5.323, 13.809], [-1.149, 6.105, 13.854], [-1.399, 8.926, 13.808], [-1.605, 10.454, 13.826], [2.032, 9.398, 13.805], [-0.427, 1.964, 13.846], [-0.528, 4.808, 13.906], [2.165, 6.616, 13.951], [-0.554, 3.309, 15.234], [-1.263, 7.557, 15.296], [2.88, 3.825, 15.283], [2.178, 8.078, 15.234], [1.582, 12.345, 15.247], [0.804, 5.696, 15.441], [0.216, 9.921, 15.172], [4.206, 6.27, 15.277], [-2.587, 5.099, 15.262], [1.411, 1.464, 15.196], [-0.805, 4.705, 16.801], [-1.416, 8.983, 16.752], [2.649, 5.242, 16.782], [1.953, 9.508, 16.766], [-0.147, 0.452, 16.741], [-0.332, 1.875, 16.776], [-1.035, 6.147, 16.787], [-1.576, 10.395, 16.749], [2.417, 6.689, 16.799], [1.776, 10.93, 16.733], [1.132, 3.55, 17.567], [0.479, 7.841, 17.562], [4.532, 4.091, 17.545], [3.886, 8.357, 17.556], [-2.9, 7.293, 17.544], [-0.898, 5.429, 19.02], [-1.497, 9.685, 19.039], [2.513, 5.963, 19.013], [1.876, 10.222, 19.021], [-0.25, 1.161, 19.028], [1.016, 4.282, 19.804], [0.388, 8.537, 19.807], [4.425, 4.813, 19.78], [3.756, 9.071, 19.782], [-2.98, 8.006, 19.808], [0.598, 7.11, 19.793], [-0.001, 11.368, 19.785], [3.989, 7.641, 19.78], [-2.788, 6.577, 19.816], [1.235, 2.854, 19.796], [0.806, 5.697, 21.254], [0.188, 9.951, 21.323], [4.23, 6.235, 21.257], [-2.61, 5.148, 21.293], [1.435, 1.446, 21.375], [2.181, 8.1, 21.275], [1.584, 12.332, 21.297], [-0.618, 3.298, 21.242], [-1.197, 7.557, 21.302], [2.87, 3.84, 21.252]]}}, {"contact_face": "(001)", "contact_strains_percent": [-0.3, -4.3], "area_angstrom2": 57.4, "formula": "C92Fe8Sc29Si56", "electron_barrier_eV": 1.98, "hole_barrier_eV": 1.16, "interface_energy_J_per_m2": 1.71, "rough_electron_barrier_at_the_opposite_face_eV": 1.45, "k_mesh": [6, 4, 1], "largest_force_eV_per_angstrom": 0.117, "relaxation_settled": true, "thickest_mixed_layer_angstrom": 0.0, "contact_atoms": 69, "contact_atoms_over_3.6_angstrom_from_the_semiconductors": 42, "structure_from_the_learned_potential": {"lattice_angstrom": [[4.614, 2.664, 0.0], [-7.689, 7.991, 0.0], [-2.43, 4.73, 35.046]], "species": ["C", "C", "C", "C", "C", "C", "C", "C", "Sc", "Sc", "Sc", "Sc", "Sc", "Sc", "Sc", "Sc", "C", "C", "C", "C", "Si", "Si", "Si", "Si", "C", "Si", "C", "C", "C", "C", "Si", "C", "C", "Si", "Si", "Si", "Si", "Si", "Si", "Si", "Si", "C", "C", "C", "C", "C", "C", "C", "Si", "Si", "Si", "Si", "Si", "Si", "Si", "C", "C", "C", "C", "C", "C", "C", "Si", "Si", "Si", "Si", "Si", "Si", "Si", "C", "C", "C", "C", "C", "C", "C", "Si", "Si", "Si", "Si", "Si", "Si", "Si", "C", "C", "C", "C", "C", "C", "C", "Si", "Si", "Si", "Si", "Si", "Si", "Si", "C", "C", "C", "C", "C", "C", "C", "Si", "Si", "Si", "Si", "Si", "Si", "Si", "C", "C", "C", "C", "C", "C", "C", "Si", "Si", "Si", "Si", "Si", "Si", "Si", "C", "C", "C", "C", "C", "C", "C", "Sc", "Sc", "Sc", "Sc", "Sc", "C", "C", "C", "C", "C", "C", "C", "C", "Fe", "Fe", "Fe", "Fe", "Sc", "Sc", "Sc", "Sc", "C", "C", "C", "C", "C", "C", "C", "C", "Sc", "Sc", "Sc", "Sc", "Sc", "Sc", "Sc", "Sc", "C", "C", "C", "C", "C", "C", "C", "C", "Fe", "Fe", "Fe", "Fe", "Sc", "Sc", "Sc", "Sc"], "cartesian_positions_angstrom": [[-0.281, 1.764, -12.589], [0.206, 3.081, -12.588], [-1.883, 7.093, -12.601], [-1.468, 8.445, -12.59], [3.26, 1.783, -12.583], [-5.005, 8.483, -12.552], [-2.875, 4.487, -12.58], [1.226, 5.825, -12.529], [-4.042, 6.489, -11.901], [2.252, 3.811, -11.864], [-0.77, 5.062, -11.805], [-7.008, 7.766, -11.782], [-0.045, 2.289, -10.236], [-1.713, 7.632, -10.318], [-4.643, 9.28, -10.218], [-3.186, 4.122, -10.29], [2.912, 3.487, -9.859], [-4.39, 6.064, -9.844], [-0.618, 4.289, -9.649], [-1.029, 5.643, -9.621], [3.003, 3.539, -8.011], [-4.55, 6.186, -7.996], [-0.101, 3.674, -7.838], [-3.019, 8.861, -7.968], [-0.055, 1.817, -7.396], [-1.467, 6.156, -7.797], [3.073, 1.756, -7.366], [-3.03, 7.085, -7.299], [1.509, 4.42, -7.239], [-6.118, 7.1, -7.309], [1.492, 0.868, -7.986], [0.0, 7.128, -7.169], [-1.555, 4.462, -7.061], [-3.056, 3.572, -7.694], [-0.008, 1.782, -5.412], [-6.143, 7.107, -5.397], [-4.61, 9.755, -5.42], [-0.002, 7.121, -5.306], [-3.066, 7.109, -5.376], [1.536, 4.428, -5.339], [-1.541, 4.448, -5.241], [1.534, 0.897, -4.771], [-4.609, 6.237, -4.724], [-3.072, 8.885, -4.755], [-3.086, 3.54, -4.688], [-1.543, 6.235, -4.689], [3.085, 3.541, -4.759], [0.006, 3.536, -4.71], [1.538, 0.888, -2.832], [-4.614, 6.215, -2.832], [-3.076, 8.879, -2.832], [-3.076, 3.552, -2.832], [-1.538, 6.215, -2.832], [3.076, 3.552, -2.832], [0.0, 3.552, -2.832], [-4.614, 7.991, -2.209], [-3.076, 5.327, -2.209], [-1.538, 7.991, -2.209], [-1.538, 2.664, -2.209], [0.0, 5.327, -2.209], [0.0, 0.0, -2.209], [1.538, 2.664, -2.209], [-4.614, 7.991, -0.315], [-3.076, 5.327, -0.315], [-1.538, 7.991, -0.315], [-1.538, 2.664, -0.315], [0.0, 5.327, -0.315], [0.0, 0.0, -0.315], [1.538, 2.664, -0.315], [1.538, 0.888, 0.315], [-4.614, 6.215, 0.315], [-3.076, 8.879, 0.315], [-3.076, 3.552, 0.315], [-1.538, 6.215, 0.315], [3.076, 3.552, 0.315], [0.0, 3.552, 0.315], [1.538, 0.888, 2.203], [-4.614, 6.215, 2.203], [-3.076, 8.879, 2.203], [-3.076, 3.552, 2.203], [-1.538, 6.215, 2.203], [3.076, 3.552, 2.203], [0.0, 3.552, 2.203], [0.0, 1.776, 2.826], [-6.152, 7.103, 2.826], [-4.614, 9.767, 2.826], [0.0, 7.103, 2.826], [-3.076, 7.103, 2.826], [1.538, 4.44, 2.826], [-1.538, 4.44, 2.826], [-0.001, 1.775, 4.722], [-6.146, 7.102, 4.723], [-4.611, 9.766, 4.722], [-0.002, 7.103, 4.726], [-3.074, 7.102, 4.724], [1.536, 4.44, 4.725], [-1.542, 4.439, 4.725], [1.539, 0.888, 5.352], [-4.61, 6.215, 5.36], [-3.07, 8.88, 5.352], [-3.081, 3.552, 5.358], [-1.542, 6.214, 5.357], [3.075, 3.548, 5.355], [-0.003, 3.548, 5.349], [-3.057, 8.88, 7.237], [1.545, 0.893, 7.238], [3.069, 3.549, 7.244], [-0.015, 3.543, 7.236], [-1.547, 6.206, 7.252], [-4.598, 6.21, 7.256], [-3.089, 3.551, 7.255], [-4.6, 8.004, 7.844], [-1.552, 2.652, 7.852], [-0.016, 5.312, 7.85], [0.009, -0.0, 7.858], [-1.527, 7.99, 7.868], [1.53, 2.661, 7.867], [-3.073, 5.323, 7.895], [-4.549, 7.994, 9.727], [0.015, 0.035, 9.745], [-1.603, 2.676, 9.755], [1.458, 2.704, 9.767], [-0.052, 5.274, 9.752], [-1.466, 7.956, 9.773], [-3.07, 5.294, 9.846], [-3.137, 3.502, 10.395], [3.072, 3.548, 10.396], [-4.573, 6.268, 10.406], [-6.124, 8.877, 10.421], [-0.077, 3.519, 10.428], [-3.032, 8.89, 10.424], [-1.52, 6.21, 10.456], [-6.122, 7.056, 11.955], [2.854, 1.947, 11.953], [-2.799, 7.042, 12.295], [-0.797, 2.098, 12.341], [0.367, 5.884, 12.357], [1.703, 3.756, 13.401], [-0.61, 7.893, 13.408], [-3.103, 10.511, 13.45], [-1.565, 5.138, 13.512], [-3.411, 9.142, 13.501], [-2.017, 3.886, 13.519], [-4.593, 6.44, 13.572], [1.134, 2.546, 13.551], [-1.097, 6.526, 14.819], [2.15, 5.168, 14.777], [-4.04, 7.804, 14.834], [0.586, 1.2, 14.798], [-3.369, 5.128, 14.951], [-0.161, 3.881, 14.938], [-1.765, 9.204, 15.01], [2.915, 2.49, 15.003], [-1.517, 5.183, 16.364], [1.61, 3.868, 16.38], [-4.581, 6.504, 16.426], [-3.016, 10.523, 16.431], [-0.502, 7.821, 16.412], [-2.0, 3.827, 16.364], [-3.538, 9.159, 16.442], [1.087, 2.514, 16.396], [-2.542, 7.171, 17.188], [0.545, 5.84, 17.169], [-5.589, 8.514, 17.201], [-0.965, 1.858, 17.172], [-1.761, 4.508, 18.631], [1.33, 3.187, 18.648], [-4.831, 5.836, 18.659], [-3.279, 9.846, 18.667], [0.814, 6.504, 19.425], [-0.739, 2.525, 19.448], [-2.269, 7.837, 19.451], [-5.336, 9.178, 19.459], [-2.764, 6.497, 19.454], [0.287, 5.172, 19.426], [-5.837, 7.84, 19.462], [3.391, 3.848, 19.45], [-3.239, 5.157, 20.962], [-0.313, 3.878, 20.95], [-1.742, 9.178, 20.963], [2.914, 2.502, 20.967], [-0.96, 6.512, 20.933], [2.055, 5.168, 20.933], [-4.047, 7.847, 20.952], [0.566, 1.194, 20.962]]}, "structure_relaxed_in_r2scan": {"lattice_angstrom": [[4.614, 2.664, 0.0], [-7.689, 7.991, 0.0], [-2.395, 4.765, 35.089]], "species": ["C", "C", "C", "C", "C", "C", "C", "C", "Sc", "Sc", "Sc", "Sc", "Sc", "Sc", "Sc", "Sc", "C", "C", "C", "C", "Si", "Si", "Si", "Si", "C", "Si", "C", "C", "C", "C", "Si", "C", "C", "Si", "Si", "Si", "Si", "Si", "Si", "Si", "Si", "C", "C", "C", "C", "C", "C", "C", "Si", "Si", "Si", "Si", "Si", "Si", "Si", "C", "C", "C", "C", "C", "C", "C", "Si", "Si", "Si", "Si", "Si", "Si", "Si", "C", "C", "C", "C", "C", "C", "C", "Si", "Si", "Si", "Si", "Si", "Si", "Si", "C", "C", "C", "C", "C", "C", "C", "Si", "Si", "Si", "Si", "Si", "Si", "Si", "C", "C", "C", "C", "C", "C", "C", "Si", "Si", "Si", "Si", "Si", "Si", "Si", "C", "C", "C", "C", "C", "C", "C", "Si", "Si", "Si", "Si", "Si", "Si", "Si", "C", "C", "C", "C", "C", "C", "C", "Sc", "Sc", "Sc", "Sc", "Sc", "C", "C", "C", "C", "C", "C", "C", "C", "Fe", "Fe", "Fe", "Fe", "Sc", "Sc", "Sc", "Sc", "C", "C", "C", "C", "C", "C", "C", "C", "Sc", "Sc", "Sc", "Sc", "Sc", "Sc", "Sc", "Sc", "C", "C", "C", "C", "C", "C", "C", "C", "Fe", "Fe", "Fe", "Fe", "Sc", "Sc", "Sc", "Sc"], "cartesian_positions_angstrom": [[-0.335, 1.729, -12.591], [0.159, 3.052, -12.613], [-1.971, 7.054, -12.605], [-1.507, 8.4, -12.59], [3.223, 1.747, -12.585], [-5.041, 8.447, -12.537], [-2.955, 4.443, -12.604], [1.137, 5.777, -12.548], [-4.082, 6.428, -11.898], [2.203, 3.763, -11.868], [-0.871, 4.996, -11.817], [-7.049, 7.723, -11.821], [-0.123, 2.256, -10.258], [-1.77, 7.592, -10.343], [-4.685, 9.236, -10.224], [-3.323, 3.997, -10.311], [2.829, 3.469, -9.854], [-4.404, 6.049, -9.829], [-0.636, 4.293, -9.654], [-1.053, 5.628, -9.638], [2.972, 3.531, -8.01], [-4.557, 6.165, -7.99], [-0.092, 3.671, -7.813], [-3.028, 8.857, -7.956], [-0.074, 1.807, -7.392], [-1.458, 6.156, -7.773], [3.061, 1.745, -7.372], [-3.035, 7.079, -7.307], [1.509, 4.42, -7.224], [-6.126, 7.093, -7.319], [1.465, 0.862, -7.982], [0.011, 7.112, -7.174], [-1.556, 4.457, -7.056], [-3.036, 3.56, -7.757], [-0.011, 1.777, -5.404], [-6.147, 7.1, -5.401], [-4.614, 9.75, -5.415], [0.004, 7.116, -5.314], [-3.063, 7.104, -5.374], [1.529, 4.425, -5.34], [-1.544, 4.446, -5.242], [1.533, 0.888, -4.769], [-4.61, 6.234, -4.728], [-3.076, 8.879, -4.754], [-3.086, 3.535, -4.687], [-1.54, 6.232, -4.688], [3.08, 3.54, -4.759], [0.0, 3.531, -4.704], [1.538, 0.888, -2.832], [-4.614, 6.215, -2.832], [-3.076, 8.879, -2.832], [-3.076, 3.552, -2.832], [-1.538, 6.215, -2.832], [3.076, 3.552, -2.832], [0.0, 3.552, -2.832], [-4.614, 7.991, -2.209], [-3.076, 5.327, -2.209], [-1.538, 7.991, -2.209], [-1.538, 2.664, -2.209], [0.0, 5.327, -2.209], [0.0, 0.0, -2.209], [1.538, 2.664, -2.209], [-4.614, 7.991, -0.315], [-3.076, 5.327, -0.315], [-1.538, 7.991, -0.315], [-1.538, 2.664, -0.315], [0.0, 5.327, -0.315], [0.0, 0.0, -0.315], [1.538, 2.664, -0.315], [1.538, 0.888, 0.315], [-4.614, 6.215, 0.315], [-3.076, 8.879, 0.315], [-3.076, 3.552, 0.315], [-1.538, 6.215, 0.315], [3.076, 3.552, 0.315], [0.0, 3.552, 0.315], [1.538, 0.888, 2.203], [-4.614, 6.215, 2.203], [-3.076, 8.879, 2.203], [-3.076, 3.552, 2.203], [-1.538, 6.215, 2.203], [3.076, 3.552, 2.203], [0.0, 3.552, 2.203], [0.0, 1.776, 2.826], [-6.152, 7.103, 2.826], [-4.614, 9.767, 2.826], [0.0, 7.103, 2.826], [-3.076, 7.103, 2.826], [1.538, 4.44, 2.826], [-1.538, 4.44, 2.826], [0.003, 1.776, 4.721], [-6.146, 7.102, 4.722], [-4.608, 9.767, 4.721], [-0.001, 7.104, 4.725], [-3.073, 7.101, 4.723], [1.538, 4.442, 4.725], [-1.54, 4.442, 4.725], [1.543, 0.888, 5.35], [-4.61, 6.216, 5.36], [-3.067, 8.879, 5.351], [-3.079, 3.555, 5.356], [-1.539, 6.218, 5.36], [3.079, 3.55, 5.351], [-0.0, 3.55, 5.349], [-3.057, 8.882, 7.237], [1.548, 0.895, 7.237], [3.074, 3.554, 7.242], [-0.01, 3.547, 7.238], [-1.546, 6.209, 7.256], [-4.595, 6.214, 7.256], [-3.088, 3.551, 7.255], [-4.598, 8.009, 7.847], [-1.546, 2.658, 7.852], [-0.016, 5.314, 7.858], [0.014, 0.001, 7.858], [-1.526, 7.997, 7.872], [1.538, 2.663, 7.867], [-3.073, 5.323, 7.894], [-4.56, 7.991, 9.724], [0.008, 0.036, 9.744], [-1.601, 2.685, 9.749], [1.462, 2.713, 9.763], [-0.051, 5.283, 9.762], [-1.472, 7.957, 9.774], [-3.07, 5.293, 9.84], [-3.13, 3.506, 10.398], [3.075, 3.552, 10.395], [-4.581, 6.269, 10.414], [-6.123, 8.874, 10.425], [-0.067, 3.525, 10.432], [-3.046, 8.885, 10.442], [-1.529, 6.217, 10.457], [-6.148, 7.063, 11.933], [2.842, 1.965, 11.948], [-2.838, 7.006, 12.285], [-0.787, 2.129, 12.326], [0.412, 5.831, 12.386], [1.65, 3.82, 13.445], [-0.601, 7.858, 13.448], [-3.102, 10.499, 13.472], [-1.559, 5.146, 13.545], [-3.498, 9.139, 13.537], [-2.038, 3.884, 13.502], [-4.624, 6.446, 13.552], [1.11, 2.555, 13.529], [-1.07, 6.493, 14.835], [2.097, 5.182, 14.827], [-4.088, 7.814, 14.869], [0.576, 1.193, 14.832], [-3.379, 5.147, 14.95], [-0.199, 3.849, 14.957], [-1.797, 9.164, 15.003], [2.884, 2.526, 15.003], [-1.534, 5.179, 16.422], [1.569, 3.857, 16.436], [-4.599, 6.502, 16.451], [-3.048, 10.516, 16.454], [-0.514, 7.823, 16.451], [-2.028, 3.835, 16.422], [-3.562, 9.155, 16.46], [1.054, 2.505, 16.432], [-2.542, 7.153, 17.231], [0.528, 5.837, 17.209], [-5.613, 8.505, 17.227], [-0.999, 1.855, 17.22], [-1.774, 4.504, 18.695], [1.304, 3.175, 18.702], [-4.848, 5.837, 18.709], [-3.306, 9.834, 18.705], [0.796, 6.508, 19.466], [-0.751, 2.513, 19.476], [-2.282, 7.836, 19.482], [-5.362, 9.175, 19.484], [-2.79, 6.495, 19.488], [0.271, 5.173, 19.464], [-5.869, 7.836, 19.483], [3.355, 3.837, 19.476], [-3.267, 5.159, 20.995], [-0.284, 3.854, 20.986], [-1.765, 9.169, 20.99], [2.844, 2.504, 20.983], [-0.977, 6.504, 20.979], [2.05, 5.162, 20.973], [-4.075, 7.836, 20.989], [0.523, 1.173, 20.998]]}}], "notes_on_the_results": {"notes": ["the search could add or remove atoms at the chemical potentials given, as if from a reservoir, and the interface energy includes what that gained; had the two crystals been their only source, with pure elements left over, the same cells would give 2.26 J/m², or less if those elements reacted in turn"]}, "run_times": ["structure search with the learned potential PET-MAD, 3 runs (185 to 259 atoms): 982 to 1,175 s each on 16 vCPUs (AMD EPYC, Intel Xeon).", "r²SCAN relaxation in our DFT code (259 atoms): 2,537 s on 16 vCPUs (AMD EPYC).", "r²SCAN single point in our DFT code (259 atoms): 2,227 s on 60 vCPUs (AMD EPYC).", "r²SCAN relaxation in our DFT code (185 atoms): 625 s on 16 vCPUs (AMD EPYC).", "r²SCAN single point in our DFT code (185 atoms): 601 s on 16 vCPUs (Intel Xeon)."]}